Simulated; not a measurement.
{"formula": "AlTiO3", "space_group": "P1", "property": "surface energy and band edges", "of": {"face": "(0 1 0)", "terminations": ["O, with Al at 0.43 Å beneath it as cut", "O, with Al at 0.38 Å beneath it as cut"]}, "method": {"name": "r²SCAN+U (U = 1.4 eV on Ti) on a slab", "program": "dft"}, "notes": ["The cut breaks 17.0 Al–O (1.86 to 2.00 Å) and 8.5 Ti–O (2.13 to 2.17 Å) bonds per nm², for the two new faces together.", "The slab's two sides differ, so its energy and stress are their means, and any pair of numbers is in the order of the terminations.", "With a U, the d or f electrons at a face may have several states, and no other was sought.", "The slab is bare and stoichiometric. A learned potential (PET-OMat) chose its cut.", "The remaining notes are on the crystal's structure and ground state.", "The crystal's structure is within 0.1 Å of space group P-1.", "r²SCAN+U can choose the wrong magnetic order, or give one to a crystal that really has none.", "A U can give moments to a compound with one d electron that really has none, as it does the metal SrVO₃, and VO₂, whose ions really pair.", "With a U, an order of the d orbitals can distort a crystal far more than it really does."], "caution": "Some of these results are doubtful; see the notes after them.", "structure": {"cell": {"a": 4.926, "b": 4.933, "c": 5.328, "alpha": 63.46, "beta": 63.83, "gamma": 60.2}, "sites": [["Al", "1a", 0, 0, 0], ["Al", "1a", 0.3038, 0.3044, 0.0909], ["Ti", "1a", 0.5147, 0.5011, 0.4851], ["Ti", "1a", 0.7854, 0.8113, 0.6061], ["O", "1a", 0.1069, 0.7061, 0.8117], ["O", "1a", 0.2078, 0.5893, 0.2889], ["O", "1a", 0.3817, 0.0916, 0.8098], ["O", "1a", 0.6009, 0.9258, 0.2712], ["O", "1a", 0.7113, 0.3762, 0.8073], ["O", "1a", 0.9366, 0.199, 0.2771]], "relaxed_in": "r²SCAN+U (U = 1.4 eV on Ti)", "starting_structure": "a calculated one from the Alexandria database", "slab": {"atoms": 100, "thickness_A": 20.5, "surface_cell": {"a": 5.43, "b": 8.71, "gamma": 85.0}}}, "values": {"mean_surface_energy_J_per_m2": null, "ionisation_energy_eV": null, "electron_affinity_eV": null}, "ground_state": {"method": "r²SCAN+U", "program": "dft", "energy_above_hull_meV_per_atom": 33, "magnetic_order": "antiferromagnetic"}, "notes_on_the_results": {"notes": ["Those differ slightly, which adds to the error of any difference between the runs, and can by itself fail a check.", "As cut, the slab has an electric field inside, from a polar cut or from charge that passes between its sides, and it wasn't relaxed. Another termination of this face needn't have one. Such a field tilts a slab's levels, and makes its energy depend on its thickness. So its figures are unreliable, and none is given as a value.", "The remaining notes are on the crystal's structure and ground state.", "The crystal's relaxation began in space group R-3 with 10 atoms in the primitive cell, and didn't keep that symmetry."], "on_the_method": {"known_error": "None applies, since it gives no value."}}, "run_times": {"this_property": ["The learned potential PET-OMat, first guess at the structure, which DFT may not use (20 atoms): 10 s on 4 vCPUs (AMD EPYC).", "The learned potential PET-OMat, screening and relaxations of candidate slabs, 6 runs: from 57 s (at most 96 atoms, 1 face) to 7.6 min (at most 200 atoms, 6 faces) on 16 vCPUs (AMD EPYC), summing to 16 min.", "r²SCAN+U single point, 23 runs (spin-polarised): from 12 s (20 atoms, 63 k-points) to 19 min (100 atoms, 66 k-points, cell with vacuum) on 16 vCPUs, summing to 1.9 h.", "r²SCAN+U single point (100 atoms, 64 k-points, spin-polarised, cell with vacuum): 38 min on 32 vCPUs (AMD EPYC).", "r²SCAN+U relaxation in a fixed cell, 3 runs (spin-polarised): from 31 s (20 atoms, 90 k-points, 6 steps) to 3.1 min (100 atoms, 8 k-points, cell with vacuum, 7 steps) on 16 vCPUs (AMD EPYC), summing to 4.9 min.", "r²SCAN+U single point with band energies, 2 runs (spin-polarised): 11 s (20 atoms, 48 k-points, bands at 1 k-point) and 5.1 min (100 atoms, 24 k-points, bands at 29 k-points, cell with vacuum) on 16 vCPUs (AMD EPYC).", "HSE06 single point with band energies (20 atoms, 48 k-points, bands at 2 k-points, spin-polarised): 1.8 min on 16 vCPUs (AMD EPYC).", "HSE06 single point (60 atoms, 8 k-points, spin-polarised, cell with vacuum): 97 min on 16 vCPUs (AMD EPYC).", "r²SCAN+U single point, with its SCF unconverged (100 atoms, 15 k-points, spin-polarised, cell with vacuum): 44 min on 16 vCPUs (AMD EPYC).", "r²SCAN+U single point, 2 runs (100 atoms, spin-polarised, cell with vacuum): 41 min (66 k-points) and 2.3 h (15 k-points) on 32 vCPUs.", "Together these used 191 vCPU-hours.", "These runs were for 7 cuts of its faces together."]}}